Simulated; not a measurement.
{"formula": "TlMgAuSe2", "space_group": "P2/c", "property": "Bader charges", "method": {"name": "r²SCAN+rVV10, with Bader's analysis of the density", "program": "our DFT code", "known_error": "In our tests on over 100 crystals, our DFT code's and VASP's mean charges of an element differed by 0.01 e in the median, and by about 0.3 e at most, in perchlorates, where our DFT code's match a calculation with all the electrons."}, "notes": ["A Bader charge is not an oxidation state: in a salt it's usually smaller, and in an alloy it also counts how the atoms share the space.", "Our own script averages the atoms' charges, and gives any maximum of the density on a bond between two like atoms of a non-metal or metalloid to those atoms.", "The values leave out spin–orbit coupling.", "The remaining notes are on the crystal's structure and ground state.", "The gap in r²SCAN+rVV10 is typically 20 to 30% too narrow, by our tests.", "With spin–orbit coupling a gap in r²SCAN+rVV10 is usually too narrow, so it needn't be nearer the real one than the gap without."], "structure": {"cell": {"a": 7.209, "b": 5.628, "c": 6.808, "beta": 106.64}, "sites": [["Tl", "2e", 0, 0.3235, 0.25], ["Mg", "2f", 0.5, 0.9901, 0.25], ["Au", "2b", 0.5, 0.5, 0], ["Se", "4g", 0.2562, 0.1882, 0.9313]], "relaxed_in": "r²SCAN+rVV10", "starting_structure": "a calculated one from the Alexandria database"}, "values": {"mean_charges_e": {"Tl": 0.62, "Mg": 1.65, "Au": -0.21, "Se": -1.03}, "mean_basin_volumes_Å3": {"Tl": 30.9, "Mg": 6.4, "Au": 28.1, "Se": 33.5}}, "ground_state": {"method": "r²SCAN+rVV10", "program": "our DFT code", "energy_above_hull_meV_per_atom": 71, "magnetic_order": "none"}, "run_times": {"this_property": ["Our DFT code, r²SCAN+rVV10 single point with Bader charges (10 atoms, 150 k-points): 17 s on 16 vCPUs (Intel Xeon)."]}}